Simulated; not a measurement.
{"formula": "Co2Ta9S6", "space_group": "P-62m", "property": "magnetic moments under pressure", "method": {"name": "r²SCAN, from cells of slightly less and more volume with the shape and atoms relaxed, at 0 K", "program": "dft", "known_error": "In our tests of r²SCAN on three strongly magnetic metals, the net moment's fall with pressure was within 12% of the measured one in two of them, but three times too small in YFe₂, and in 29 crystals whose d ln m/d ln V was 1 or more, another meta-GGA found no magnetic order in half, and typically differed by a factor of two in the rest."}, "notes": ["The values leave out spin–orbit coupling.", "The remaining notes are on the crystal's structure and ground state.", "A measured crystal that otherwise matches it is reported with a distortion to a lower symmetry, which the calculated one lacks.", "r²SCAN can give a metal moments that are too large, or that the real one lacks, and can choose the wrong order."], "caution": "The crystal's structure or ground state is in some doubt; see the notes after the results.", "structure": {"cell": {"a": 10.224, "c": 3.346}, "sites": [["Co", "2c", "1/3", "2/3", 0], ["Ta", "3f", 0.4556, 0, 0], ["Ta", "6k", 0.2002, 0.737, 0.5], ["S", "3f", 0.7037, 0, 0], ["S", "3g", 0.2728, 0, 0.5]], "relaxed_in": "r²SCAN", "starting_structure": "a calculated one from the Materials Project"}, "values": {"log_moment_slope_with_log_volume": 1.32, "hydrostatic_bulk_modulus_GPa": 137}, "ground_state": {"method": "r²SCAN", "program": "dft", "energy_above_hull_meV_per_atom": 0, "magnetic_order": "antiferromagnetic"}, "notes_on_the_results": {"notes": ["With 2% less and more volume (steps of 0.02 in ln V), and the shape and atoms relaxed, in the same magnetic order, the pressure changes by +2.85 and −2.61 GPa, which is a bulk modulus of 137 GPa. Each 1% of volume changes a by 0.36% and c by 0.27%.", "The integral of the spin density's size, which is 0.18 μB per atom, changes by −2.75% when squeezed and by +2.52% when stretched, so d ln m/d ln V is 1.32.", "The remaining notes are on the crystal's structure and ground state.", "In its magnetic order, a distortion shifts atoms by up to 0.01 Å, which is averaged out in the structure that is given."]}, "run_times": {"this_property": ["r²SCAN relaxation in a fixed cell, 8 runs (34 atoms, 160 k-points, spin-polarised): from 4.1 min (3 steps) to 7.6 min (6 steps) on 16 vCPUs (AMD EPYC), summing to 44 min."]}}